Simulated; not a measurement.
{"formula": "Pd3Sn", "space_group": "Pm-3m", "property": "a structure, formation energy and energy above competing phases from up to four learned potentials", "method": {"name": "a look by learned potentials, starting from the crystal as relaxed in r²SCAN", "program": "UPET 0.3.1; MACE 0.3.16; ASE 3.30", "run_in": "the learned potential PET-MAD", "as_run": ["Learned potentials relaxed the crystal again, with its symmetry kept, so the structure and all values here come from their relaxations and not from DFT's. They give no moments and no gap. This is PET-MAD's structure."], "in_general": "Up to four learned potentials, and not DFT, relax the crystal, its elements and its likeliest competing phases: PET-MAD 1.6 and PET-OMATPES, which learned r²SCAN, and PET-OMat and MACE-MPA-0, which learned PBE. The first that suits it gives the values. None has dispersion or tells magnetic orders apart. For nine in ten dense, nonmagnetic crystals, volume was within 1% of r²SCAN's, and energy above competing phases within 25 meV per atom. ASE relaxes each structure, and our own scripts compare their energies. A gas is taken as a solid, with a fixed correction to r²SCAN's gas in the potentials that learned that functional."}, "notes": ["potential | learned from | space group | volume (Å³ per atom) | formation energy (eV per atom) | height above the lowest mixture (meV per atom) | height above the formula's lowest other listed structure (meV per atom)", "Fixed settings of the potentials' relaxations of a crystal and its competing phases, unless a run says otherwise: BFGS moves the atoms and the cell together, in steps of up to 0.15 Å, until the forces are under 0.003 eV/Å or ten energies in a row lie within 0.04 meV per atom. It stops after 300 steps, or fewer in a cell of over 20 atoms, and has then settled only if its energy moved by under 2 meV per atom in the last fifth of those steps."], "structure": {"cell": {"a": 4.002}, "sites": [["Pd", "3c", 0, 0.5, 0.5], ["Sn", "1a", 0, 0, 0]], "relaxed_in": "r²SCAN", "starting_structure": "a measured one from the Crystallography Open Database"}, "values": {"volume_in_a_learned_potential_at_its_own_relaxed_structure_in_Å³_per_atom": 16.05, "formation_energy_in_a_learned_potential_at_its_own_relaxed_structures_in_eV_per_atom": -0.499, "energy_above_competing_phases_in_a_learned_potential_at_its_own_relaxed_structures_in_meV_per_atom": -46}, "notes_on_the_results": {"notes": ["Learned potentials relaxed the crystal again, with its symmetry kept, so the structure and all values here come from their relaxations and not from DFT's. They give no moments and no gap. This is PET-MAD's structure.", "Relaxed Pd₃Sn: space group Pm-3m, 4 atoms in the primitive cell, 16.05 Å³ per atom, 11.33 g/cm³", "{\"group\": \"Pm-3m\", \"cell\": {\"a\": 4.005}, \"sites\": [[\"Pd\", \"3c\", 0, 0.5, 0.5], [\"Sn\", \"1a\", 0, 0, 0]]}", "Neighbours: Pd has 8 Pd at 2.83 Å and 4 Sn at 2.83 Å [cuboctahedron]. Sn has 12 Pd at 2.83 Å [cuboctahedron].", "PET-MAD | r²SCAN | Pm-3m | 16.05 | −0.499 | −46 | −18", "PET-OMATPES | r²SCAN | Pm-3m | 16.09 | −0.490 | −42 | −20", "PET-OMat | PBE | Pm-3m | 16.48 | −0.517 | −47 | −26", "MACE-MPA-0 | PBE | Pm-3m | 16.70 | −0.513 | −44 | −26", "Each potential's energies are on its own scale. It relaxed the elements too, and the listed phases that were likeliest to compete: 8 compounds of other formulas and 2 other structures of this formula. In PET-MAD the energy above these competing phases is −46 meV per atom, which is the height above the mixture.", "In each potential, the lowest mixture is 85% Pd₂₅Sn₉ (structure by analogy, space group P-3) and 15% Pd₅Sn (structure by analogy, space group Cmme), by atoms. In PET-MAD, the formula's lowest other listed structure is Pd₃Sn (structure by analogy, space group P6_3/mmc). In PET-OMATPES, PET-OMat and MACE-MPA-0, it is Pd₃Sn (structure by analogy, space group Pmmn).", "Relaxing the crystal took 2 steps in PET-MAD, 2 steps in PET-OMATPES (from PET-MAD's result), 3 steps in PET-OMat and 3 steps in MACE-MPA-0."]}, "run_times": {"this_calculation": ["The learned potentials MACE-MPA-0, PET-MAD, PET-OMat and PET-OMATPES, relaxation in each, 15 runs: from 10 s (4 atoms) to 41 s (34 atoms) on 4 vCPUs (AMD EPYC), summing to 6.3 min."]}}